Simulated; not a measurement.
{"material": "amorphous Sb₄₂Se₅₈", "family": "selector and phase-change alloys", "design": {"base": "Se", "second": "Sb", "second_percent": 42, "third": null, "third_percent": 0, "fourth": null, "fourth_percent": 0}, "nominal_atomic_percent": {"Sb": 42.0, "Se": 58.0}, "method": "One cell of this glass, which learned potentials quenched from the melt and DFT then relaxed. One cell's values scatter about the glass's. The melts were cooled under a load, which was chosen to bring six trial glasses near their measured densities. So fast a quench leaves more disorder than a real glass has, and the composition may really crystallise or unmix. VASP then calculated the cells in r²SCAN+rVV10 at one k-point, without spin. A cell counts as relaxed if no force is over 0.15 eV/Å. A learned potential proposes how the ions follow a strain or a field, and directions in which it slides are pinned. That can leave one cell's modulus a fifth too high. The moduli are Voigt's averages, an upper bound. Neighbours are counted within 0.4 Å of the sum of their covalent radii but not across four-membered rings, and their means are over the atoms. The mean bond length averages each kind of bond's median. The formation energy is from the elements' crystals and molecules, whose runs had their own cutoff and k-meshes, with no correction. The electrons' responses are plain r²SCAN's. The spectrum is of independent electrons on a finer mesh, with the empty bands raised by HSE06's shift. Tauc's line is fitted where α is 100,000 to 400,000 per cm. The index is at 1550 nm, from that spectrum alone. The index leaves out the defects' absorption, below the Tauc gap or under 0.25 eV in r²SCAN. A nearly gapless cell's index can be a fifth from the others'.", "check_against_measurements": {"summary": "Against measurements on chalcogenide films and glasses, this method's mean error, and its root-mean-square error in a change, were: density 3% low and 4% (32 cases, and 1 with no value); Young's modulus 14% low and 20% (32 cases); index 7% high and 11% (18 cases); dielectric constant κ 4% high and 24% (8 cases, and 2 with no value); Tauc gap 22% low and 29% (27 cases). Over amorphous materials of all sorts, they were 1% high and 2% for 50 bond lengths, and 1% high and 13% for 53 coordination numbers. Between like materials the Tauc gap did no better than predicting no change. There were too few cases to judge dielectric constant κ. No formation energy or thermal conductivity was compared.", "properties": {"density": {"bar": "met", "least_change_taken_as_resolved": "10%"}, "Young's modulus": {"bar": "missed, with an error in a change of 20%, against a bar of 13% and 44% for predicting no change", "least_change_taken_as_resolved": "22%"}, "refractive index": {"bar": "missed, with an error in a change of 11%, against a bar of 3.5% and 22% for predicting no change", "least_change_taken_as_resolved": "13%"}, "mean bond length": {"bar": "missed, with an error in a change of 2.7% among films, against a bar of 2% and 22% for predicting no change", "least_change_taken_as_resolved": "4%"}, "mean coordination number": {"bar": "missed, with an error in a change of 13% (15% among films), against a bar of 10% and 69% for predicting no change", "least_change_taken_as_resolved": "17%"}}, "failed": {"Tauc gap, between like materials": "an error in a change of 29%, against a bar of 9% and 24% for predicting no change"}}, "atoms_in_the_cell": {"Sb": 42, "Se": 58}, "density_g_per_cm3": 5.272, "youngs_modulus_gpa": 18.249, "mean_coordination": 2.54, "mean_bond_length_angstrom": 2.649, "formation_energy_ev_per_atom": -0.182, "static_dielectric_constant": 26.381, "refractive_index": 3.37, "tauc_gap_ev": 1.337, "bulk_modulus_gpa": 15.817, "shear_modulus_gpa": 6.977, "electronic_dielectric_constant": 10.566, "hse06_gap_between_levels_at_gamma_ev": 1.273, "failures": [], "structure_from_the_learned_potential": {"cubic_cell_side_angstrom": 14.417, "positions_angstrom": {"Sb": [[3.375, 5.685, 10.423], [3.19, 14.407, 11.617], [3.266, 4.201, 0.592], [12.827, 10.713, 2.287], [13.392, 6.851, 3.626], [9.552, 3.78, 10.08], [14.407, 13.61, 7.15], [1.825, 11.612, 4.547], [5.779, 3.677, 7.469], [14.126, 8.438, 11.729], [9.97, 5.864, 6.759], [2.089, 10.896, 12.27], [5.709, 9.786, 5.73], [10.882, 1.246, 7.183], [13.584, 5.056, 0.026], [5.102, 9.359, 1.739], [6.962, 2.479, 2.803], [13.854, 14.413, 3.205], [6.565, 14.147, 13.218], [6.794, 13.428, 4.111], [9.147, 14.275, 10.757], [5.466, 2.654, 10.234], [8.628, 10.616, 9.247], [3.434, 1.118, 4.889], [6.445, 7.916, 12.019], [10.091, 3.16, 0.223], [12.263, 10.269, 9.492], [2.339, 5.098, 6.42], [13.65, 7.463, 7.349], [6.155, 5.634, 4.175], [11.579, 13.766, 0.277], [7.474, 6.137, 1.498], [11.313, 3.286, 3.826], [9.436, 7.994, 3.545], [13.864, 13.974, 10.807], [9.705, 9.352, 12.504], [10.085, 12.045, 6.165], [0.015, 2.708, 2.373], [4.584, 10.709, 9.325], [8.832, 11.227, 1.194], [13.29, 3.426, 10.864], [2.022, 7.565, 0.002]], "Se": [[7.744, 12.255, 7.365], [12.92, 2.418, 0.214], [11.39, 13.244, 8.179], [10.189, 9.42, 7.588], [1.867, 13.496, 2.775], [2.605, 13.385, 6.469], [2.021, 5.996, 2.074], [3.658, 9.088, 11.126], [5.267, 7.106, 0.296], [8.653, 1.663, 8.699], [3.841, 12.54, 13.322], [11.944, 7.822, 10.388], [7.104, 3.745, 0.48], [8.327, 10.298, 3.759], [6.64, 13.432, 10.685], [4.613, 7.936, 4.012], [8.098, 7.376, 5.715], [0.78, 5.545, 8.443], [0.163, 9.653, 8.381], [3.51, 9.64, 7.19], [0.771, 7.857, 5.232], [2.16, 1.954, 1.179], [5.758, 5.037, 11.343], [0.883, 0.581, 12.692], [13.195, 10.788, 11.991], [4.476, 3.741, 3.213], [10.791, 12.496, 2.517], [1.912, 12.167, 10.041], [8.806, 6.882, 12.392], [9.324, 3.629, 5.519], [12.026, 5.173, 12.35], [8.353, 1.602, 12.518], [5.725, 0.284, 2.079], [11.784, 4.169, 8.818], [6.704, 8.87, 9.196], [9.952, 12.449, 13.166], [5.833, 0.672, 5.862], [13.812, 12.318, 0.505], [11.683, 8.563, 4.724], [4.69, 1.537, 13.273], [13.0, 4.875, 5.229], [0.391, 1.065, 8.92], [10.641, 5.096, 2.08], [4.842, 11.639, 4.013], [11.849, 1.327, 11.464], [9.704, 0.174, 5.189], [13.862, 8.121, 14.382], [7.237, 10.225, 12.948], [4.459, 5.964, 7.838], [2.897, 3.178, 10.257], [1.324, 4.81, 13.007], [9.597, 1.386, 1.983], [8.138, 5.421, 8.598], [10.396, 9.216, 0.681], [3.158, 2.582, 7.093], [2.599, 9.827, 1.356], [13.582, 11.635, 4.752], [13.983, 1.184, 5.553]]}}, "structure_relaxed_by_dft": {"cubic_cell_side_angstrom": 14.508, "positions_angstrom": {"Sb": [[3.761, 5.756, 10.224], [2.996, 0.099, 11.693], [3.267, 4.138, 0.538], [12.577, 10.715, 1.577], [13.69, 7.001, 3.571], [9.787, 3.909, 10.135], [14.388, 13.429, 7.124], [1.763, 11.633, 4.702], [5.628, 3.373, 7.111], [13.797, 7.473, 11.595], [10.39, 5.93, 6.789], [1.844, 11.054, 12.553], [5.695, 9.782, 5.968], [10.989, 1.203, 7.228], [13.867, 5.253, 0.21], [5.189, 9.589, 2.199], [7.198, 2.693, 3.132], [13.739, 14.337, 3.316], [6.47, 14.337, 13.312], [7.007, 13.335, 3.604], [9.103, 14.444, 10.838], [5.461, 2.55, 10.025], [8.502, 10.844, 9.325], [3.891, 1.187, 4.292], [6.377, 7.843, 12.57], [10.255, 3.298, 0.341], [12.37, 10.144, 9.611], [2.519, 5.41, 6.32], [13.863, 7.605, 7.266], [6.607, 5.378, 4.258], [11.261, 13.981, 0.063], [7.656, 6.214, 1.625], [11.668, 3.36, 3.888], [9.749, 8.075, 3.34], [13.81, 14.03, 11.052], [9.625, 9.57, 12.717], [9.942, 12.152, 6.276], [14.499, 2.536, 2.413], [4.549, 10.725, 9.575], [8.415, 11.565, 1.591], [13.58, 3.101, 10.794], [2.319, 7.654, 0.186]], "Se": [[7.591, 12.478, 7.471], [13.044, 2.544, 0.215], [11.309, 13.243, 8.255], [9.946, 9.599, 7.631], [1.569, 13.371, 2.754], [2.457, 13.38, 6.512], [2.259, 5.927, 2.21], [3.326, 9.239, 11.341], [5.441, 7.096, 0.538], [8.739, 1.823, 8.802], [3.649, 12.788, 13.423], [11.852, 7.611, 9.764], [7.386, 3.793, 0.686], [8.378, 10.227, 3.86], [6.607, 13.528, 10.798], [4.57, 8.127, 4.265], [8.44, 7.17, 5.474], [0.947, 5.74, 8.365], [0.222, 9.693, 8.531], [3.505, 9.749, 7.37], [0.897, 8.146, 5.147], [2.186, 1.865, 1.236], [6.14, 4.902, 10.954], [0.741, 0.741, 12.861], [13.139, 9.915, 12.142], [4.679, 3.582, 3.201], [10.751, 12.597, 2.375], [1.452, 12.357, 10.343], [8.797, 6.988, 12.777], [9.786, 3.627, 5.692], [12.225, 5.688, 12.729], [8.327, 1.653, 12.649], [5.386, 0.079, 2.105], [12.039, 4.13, 8.884], [6.578, 9.052, 9.376], [9.596, 12.575, 13.198], [5.95, 0.896, 5.813], [13.451, 12.496, 14.418], [11.927, 8.744, 4.569], [4.641, 1.683, 13.145], [13.371, 5.016, 5.204], [0.086, 1.178, 9.195], [10.89, 5.177, 2.176], [4.978, 11.663, 4.142], [11.733, 1.56, 11.688], [9.691, 0.216, 5.279], [14.322, 8.15, 0.12], [7.132, 10.222, 13.262], [4.676, 6.036, 7.712], [2.957, 3.321, 10.107], [1.429, 4.835, 13.173], [9.923, 1.527, 2.14], [8.559, 5.633, 8.592], [10.783, 9.082, 0.559], [3.089, 2.833, 6.668], [2.738, 9.953, 1.432], [13.676, 11.748, 5.226], [13.936, 1.061, 5.635]]}}, "run_times": ["melt and quench on a learned NEP in LAMMPS, and an anneal on PET-MAD-S 1.6, 6 runs (100 atoms): 662 to 913 s each on 4 vCPUs (Intel Xeon).", "r²SCAN+rVV10 relaxation in VASP, 5 runs (100 atoms): 986 to 2,058 s each on 16 vCPUs (AMD EPYC, Intel Xeon).", "r²SCAN response to a field in VASP, 4 runs (100 atoms): 1,346 to 2,521 s each on 16 vCPUs (AMD EPYC, Intel Xeon).", "r²SCAN+rVV10 force constants in VASP, 4 runs (100 atoms): 414 to 685 s each on 16 vCPUs (AMD EPYC, Intel Xeon).", "r²SCAN+rVV10 elastic constants in VASP, 5 runs (100 atoms): 738 to 997 s each on 16 vCPUs (AMD EPYC, Intel Xeon).", "HSE06 levels in VASP, 4 runs (100 atoms): 168 to 626 s each on 16 vCPUs (AMD EPYC, Intel Xeon).", "r²SCAN optical spectrum in VASP, 4 runs (100 atoms): 338 to 1,038 s each on 16 vCPUs (AMD EPYC, Intel Xeon)."]}